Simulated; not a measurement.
{"formula": "Rb3Ag2PdCl9", "space_group": "P-3m1", "property": "band gap", "method": {"name": "HSE06, without phonons or spin–orbit coupling", "program": "dft", "known_error": "In our tests HSE06 closed several narrow gaps, of up to 0.3 eV, and an optical one of 0.75 eV. A zero can also be false where the real crystal has a lower symmetry."}, "notes": ["The calculation keeps the crystal's symmetry, so it could miss a gap that needs orbitals or charges to order, or atoms to pair.", "The remaining notes are on the crystal's structure and ground state.", "r²SCAN+rVV10 puts Cu's and Ag's filled d levels too high, so such a compound's gap is typically 1 to 2 eV too narrow, and can close."], "structure": {"cell": {"a": 7.112, "c": 8.658}, "sites": [["Rb", "1a", 0, 0, 0], ["Rb", "2d", "1/3", "2/3", 0.3205], ["Ag", "2d", "1/3", "2/3", 0.8268], ["Pd", "1b", 0, 0, 0.5], ["Cl", "3e", 0.5, 0, 0], ["Cl", "6i", 0.16, 0.84, 0.6581]], "relaxed_in": "r²SCAN+rVV10", "starting_structure": "a calculated one from the Alexandria database"}, "values": {"band_gap_eV": 0.0}, "ground_state": {"method": "r²SCAN+rVV10", "program": "dft", "energy_above_hull_meV_per_atom": 0, "band_gap_eV": 0.0, "magnetic_order": "none"}, "notes_on_the_results": {"notes": ["The bands touch, cross or nearly do, so any gap is under 0.05 eV.", "The band edges aren't followed once the gap has closed, so how far the bands overlap or have crossed is unknown."]}, "run_times": {"this_property": ["HSE06 single point with band energies (15 atoms, 4×4×4 k-mesh, bands at 5 k-points): 46 s on 16 vCPUs (AMD EPYC).", "HSE06 single point (15 atoms, 4×4×4 k-mesh): 51 s on 16 vCPUs (Intel Xeon).", "Together these used 26 vCPU-minutes."]}}